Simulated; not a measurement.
{"formula": "LiNb3O8", "space_group": "P2_1/c", "property": "relaxed structure and ground state", "method": {"name": "r²SCAN+rVV10", "program": "dft", "in_general": "The crystal is relaxed with density functional theory in a plane-wave PAW code, using r²SCAN+rVV10, with spin. That is r²SCAN, a meta-GGA functional, with the nonlocal rVV10 term for dispersion forces. DFT starts from a learned potential's guess (PET-MAD or PET-OMat) where that lies near the starting structure, and from the starting structure too where the guess goes far. A few collinear magnetic orders are tried wherever a moment survives, and the relaxation keeps the starting symmetry unless such an order lowers it. All this is at 0 K, for perfectly ordered crystals, without zero-point energy, spin–orbit coupling or a Hubbard U."}, "structure": {"cell": {"a": 7.453, "b": 5.007, "c": 15.258, "beta": 107.42}, "sites": [["Li", "4e", 0.2424, 0.2433, 0.0803], ["Nb", "4e", 0.0197, 0.7441, 0.1646], ["Nb", "4e", 0.251, 0.7475, 0.4262], ["Nb", "4e", 0.4901, 0.2351, 0.3312], ["O", "4e", 0.0026, 0.0659, 0.0983], ["O", "4e", 0.0865, 0.5817, 0.7844], ["O", "4e", 0.1479, 0.0701, 0.4521], ["O", "4e", 0.2376, 0.5955, 0.1553], ["O", "4e", 0.2765, 0.0793, 0.8448], ["O", "4e", 0.3534, 0.6006, 0.5399], ["O", "4e", 0.4123, 0.069, 0.2168], ["O", "4e", 0.4625, 0.5774, 0.9001]], "relaxed_in": "r²SCAN+rVV10", "starting_structure": "a measured one from the Crystallography Open Database", "before_relaxation": {"space_group": "P2_1/c", "cell": {"a": 7.457, "b": 5.033, "c": 15.262, "beta": 107.34}, "sites": [["Li", "4e", 0.2403, 0.2327, 0.0799], ["Nb", "4e", 0.0167, 0.7424, 0.1646], ["Nb", "4e", 0.2508, 0.7451, 0.4249], ["Nb", "4e", 0.4917, 0.2304, 0.3315], ["O", "4e", 0.0005, 0.0598, 0.0989], ["O", "4e", 0.0852, 0.5886, 0.7843], ["O", "4e", 0.1472, 0.0613, 0.4515], ["O", "4e", 0.2354, 0.6, 0.1558], ["O", "4e", 0.2775, 0.0855, 0.8449], ["O", "4e", 0.3551, 0.6077, 0.5389], ["O", "4e", 0.4154, 0.0674, 0.2183], ["O", "4e", 0.4625, 0.5796, 0.8994]]}}, "values": {"volume_Å3_per_atom": 11.32, "density_g_per_cm3": 5.06, "formation_energy_eV_per_atom": -2.905, "cohesive_energy_eV_per_atom": 6.63, "band_gap_eV": 3.6, "least_direct_gap_eV": 3.65, "magnetic_order": "none"}, "measured": ["Measured at an unlisted temperature: a = 7.457 Å, b = 5.033 Å, c = 15.262 Å and β = 107.34° (Acta Chemica Scandinavica, 1971; COD 9015591). The relaxed volume is 0.6% smaller. In the measured cell, the relaxed fractional coordinates put every atom within 0.06 Å of its measured place."], "notes_on_the_results": {"notes": ["Relaxed LiNb₃O₈: space group P2_1/c, 48 atoms in the primitive cell, 11.32 Å³ per atom, 5.06 g/cm³", "Neighbours: Li has 6 O at 2.08 to 2.31 Å [LiO₆ octahedron, uneven bonds, angles 77 to 105°]. Nb1 has 6 O (5 at 1.83 to 2.06 and 1 at 2.34 Å) [NbO₆ octahedron, uneven bonds, angles 75 to 106°]. Nb2 and Nb3 have 6 O at 1.83 to 2.31 Å [NbO₆ octahedron, uneven bonds, angles 75 to 106°]. O1, O3, O7 and O8 have 2 Nb at 1.86 to 2.04 Å and 1 Li at 2.09 to 2.31 Å. O2 and O5 have 3 Nb at 1.91 to 2.34 Å. O4 and O6 have 2 Nb (1 at 1.83 and 1 at 2.10 to 2.13 Å) and 1 Li at 2.08 to 2.11 Å. The shortest Li–Nb distance is 3.20 Å and Nb–Nb 3.24 Å.", "Formation energy: −2.905 eV per atom, from bcc Li (space group Im-3m), bcc Nb (space group Im-3m) and O₂ molecules.", "Magnetism: no moments survive from a start with parallel spins.", "Band gap (r²SCAN+rVV10): 3.60 eV, indirect, from the zone-boundary point k = (0.5, 0, 0) to a point near k = (0, 0.28, 0). The least direct gap is 3.65 eV, at Γ. Here k is in the reciprocal axes of the conventional cell."]}, "run_times": {"this_calculation": ["The learned potential PET-MAD, first guess at the structure, which DFT may not use (48 atoms): 13 s on 4 vCPUs (Intel Xeon).", "r²SCAN+rVV10 single point, 2 runs (48 atoms): 11 s (18 k-points, spin-polarised) and 36 s (80 k-points) on 16 vCPUs.", "r²SCAN+rVV10 relaxation (48 atoms, 18 k-points, 8 steps): 25 s on 16 vCPUs (AMD EPYC).", "r²SCAN+rVV10 single point with band energies, 3 runs (48 atoms, 18 k-points): from 10 s (bands at 15 k-points) to 22 s (bands at 56 k-points) on 16 vCPUs, summing to 48 s.", "Together these used 33 vCPU-minutes."]}}